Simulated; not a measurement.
{"step": "cyclo[CH2CH2CHCHCH2CHCHCH]* + O* → cyclo[CCHCH2CH2CHCHCH2CH]* + OH*", "face": "Pt(111)", "about": "Part of a network of reactions for the thermal atomic layer deposition of Pt on itself. The slab was cut from the crystal at rev-vdW-DF2's lattice (a = 3.954 Å), and is 6.8 Å thick, with its lowest 50% of atoms held. In rev-vdW-DF2's tests of this slab with Cl, CO and an adatom, a finer k-mesh than the energies' moved an energy of adsorption by up to 0.02 eV (1.5%), a wider cell (where the site was the same) by 0.03 eV (1.7%), and more held layers by 0.04 eV (2.7%), where the percentages are of those energies' mean size.", "method": "Plane-wave PAW DFT in our DFT code. rev-vdW-DF2 made the structures and vibrations, from starts that learned potentials proposed, and r²SCAN+rVV10, optB88-vdW and RPBE are single points on those structures. optB88-vdW is close kin to rev-vdW-DF2, so their agreement shows little, and RPBE has no dispersion, so it binds large fragments too weakly. A star marks what is adsorbed. Each fragment is alone in its cell on a clean face, where a film that grows is crowded and rough. Energies are electronic, with no zero-point energy unless they say so. The slab is Pt76, with its lowest 38 atoms held, in a cell of 1.29 nm² by 25 Å, with a dipole correction. Its k-mesh is 2×2 shifted for structures and 3×3 shifted for energies, which are extrapolated from a Gaussian smearing of 0.2 eV. Each energy had a search for lower electronic states. rev-vdW-DF2's also tested for a magnet, and the other methods have spin only where it found one. Wavenumbers are with the slab held still, so by the reduced mass the stretch of a bond to one of its atoms is too low, by up to about half where that atom is much the lighter. Reactants and products are each at their lowest found, and apart, from runs that aren't among those timed here. Atoms count as bonded within 1.22 times the sum of their covalent radii plus 0.1 Å, and hollows of different stacking aren't told apart.", "search": "The learned potential PET-MAD began 18 scans and 40 guesses with the bonds half made, and refined the lowest, which it also tried at 24 other places. Another learned potential climbed from 32 copies of the lowest tops. DFT tried 4 of the lowest paths, and a lower one may exist. Moves between sites and conformers are taken to be faster than the step. One calculator jumped between all these structures, which is the likely cause of any warning on its trajectory's energy.", "known_errors": ["Against 15 barriers of small molecules on Ru, Rh, Ir and NiAl, derived from measurements (three are those of functionals that match molecular beams, one of them RPBE), the mean absolute error was 0.41 eV (46% of the mean size) in rev-vdW-DF2, 0.50 (55%) in r²SCAN+rVV10, 0.35 (39%) in optB88-vdW and 0.16 (18%) in RPBE. On average rev-vdW-DF2 put the 7 from the gas 0.56 eV (77%) too low, the 5 splittings on the surface 0.29 eV (31%) too low and the 3 recombinations 0.28 eV (22%) too high. In rev-vdW-DF2, 29 differences between them of over 0.2 eV (0.87 on average) were 58% off, and 86% had the right sign. So rev-vdW-DF2 missed our pass mark (0.2 eV and 25%, with differences under 50% off and 85% right in sign). RPBE met it. Trends between faces are barely tested. No measured case had a halogen, a precursor or a large ligand, or was on Mo or a silicide.", "A random 162 steps were searched again on PET-MAD alone, about three times as hard and from another seed. In rev-vdW-DF2 its top was over 0.1 eV lower (about 14% of a typical barrier) in 24, and that much higher in 11. Only 10 of the lower ones were converged saddles that lead to the products, and those were at most 0.5 eV lower.", "As a test of the program alone, VASP made r²SCAN+rVV10 single points on the same structures for 1099 steps of smaller fragments without spin. Its barriers differed from our DFT code's by a mean 0.004 eV (0.6% of their mean size), and by at most 0.03."], "outcome": "The top is a saddle that was converged on DFT's forces, with a negative curvature along its mode. DFT relaxations from its two sides gave the structures before and after it. Those could stop at 0.05 eV/Å, so either may be a shelf and no true minimum.", "top_above_the_reactants_eV": {"rev-vdW-DF2": 1.55, "r²SCAN+rVV10": 1.68, "optB88-vdW": 1.63, "RPBE": 1.62, "range": "0.13 eV, 8% of their mean size (0.13 eV without RPBE)"}, "reaction_energy_eV": {"rev-vdW-DF2": 0.09, "r²SCAN+rVV10": 0.09, "optB88-vdW": 0.14, "RPBE": 0.05, "range": "0.09 eV, of values near zero (0.05 eV without RPBE)", "signs": "agree"}, "rates": {"about": "By transition-state theory, at kT/h over the highest in free energy of the top and the two sides, with no tunnelling, diffusion or count of equivalent paths. Where two fragments meet, a constant is per site, and is to be multiplied by both coverages. The adsorbate's atoms vibrate harmonically on a rigid slab, with imaginary modes and those under 50 cm⁻¹ raised to that, which understates the entropy of what is loosely bound.", "°C": [200, 300, 400], "forward": {"rev-vdW-DF2_zero_point_change_to_the_top_eV": -0.17, "rev-vdW-DF2_prefactor_over_the_top_at_300_°C_per_s": "7.1e+12", "log10_rate_constant_per_s": {"rev-vdW-DF2": [-1.9, 0.7, 2.6], "r²SCAN+rVV10": [-3.3, -0.4, 1.6], "optB88-vdW": [-2.7, 0.0, 2.0], "RPBE": [-2.7, 0.1, 2.1], "range": [1.4, 1.1, 1.0], "range_without_RPBE": [1.4, 1.1, 1.0]}}, "backward": {"rev-vdW-DF2_zero_point_change_to_the_top_eV": -0.14, "rev-vdW-DF2_prefactor_over_the_top_at_300_°C_per_s": "3.1e+12", "log10_rate_constant_per_s": {"rev-vdW-DF2": [-1.6, 0.9, 2.6], "r²SCAN+rVV10": [-3.0, -0.3, 1.6], "optB88-vdW": [-1.8, 0.7, 2.5], "RPBE": [-2.7, -0.1, 1.8], "range": [1.4, 1.2, 1.0], "range_without_RPBE": [1.4, 1.2, 1.0]}}}, "in_rev-vdW-DF2": {"apart": {"cyclo[CH2CH2CHCHCH2CHCHCH]*": "C to 1 Pt (×5)", "O*": "O to 3 Pt", "cyclo[CCHCH2CH2CHCHCH2CH]*": "C to 2 Pt; C to 1 Pt (×4)", "OH*": "O to 2 Pt"}, "along_the_path": {"before": {"eV_against_the_top_on_the_structures_mesh": -1.35, "parting_C1–H2_Å": 1.09, "forming_H2–O20_Å": 2.14, "bonded": "C to 1 Pt (×5); O to 3 Pt"}, "top": {"eV_against_the_top_on_the_structures_mesh": 0.0, "parting_C1–H2_Å": 1.44, "forming_H2–O20_Å": 1.34, "bonded": "C to 2 Pt; C to 1 Pt (×4); O to 2 Pt"}, "after": {"eV_against_the_top_on_the_structures_mesh": -1.18, "parting_C1–H2_Å": 2.62, "forming_H2–O20_Å": 0.98, "bonded": "C to 2 Pt; C to 1 Pt (×4); O to 2 Pt"}}, "at_the_top": {"bonds_to_the_slab_Å": {"C1–Pt(s)": [2.27, 2.38], "C3–Pt(s)": [2.13], "C8–Pt(s)": [2.16], "C10–Pt(s)": [2.1], "C18–Pt(s)": [2.13], "O20–Pt(s)": [2.07, 2.09]}, "own_bonds_Å": {"C1–C3": 1.45, "C3–C5": 1.53, "C5–C8": 1.52, "C8–C10": 1.5, "C10–C12": 1.53, "C12–C15": 1.54, "C1–C18": 1.48, "C15–C18": 1.53}, "bader_charge_e": -0.49, "bader_charges_e": {"C1": -0.26, "C3": -0.06, "C5": 0.05, "C8": -0.04, "C10": -0.04, "C12": 0.04, "C15": 0.05, "C18": -0.03, "O20": -0.8}, "work_function_eV": {"clean": 5.95, "with_it": 4.84}, "d_band_centre_of_the_bonded_atoms_when_clean_eV": -2.18, "largest_move_of_a_slab_atom_Å": 0.28, "wavenumbers_cm-1": "1690i 118 127 167 207 217 264 296 309 315 332 382 417 423 446 508 550 602 647 659 743 766 800 820 871 902 935 938 980 987 1014 1044 1106 1142 1177 1191 1211 1213 1250 1269 1287 1304 1316 1327 1347 1360 1378 1399 1400 1431 2867 2887 2904 2909 2924 2938 2946 2967 2968 3009", "structure_Å": "C1 0.00 0.00 1.80; H2 -0.45 1.37 1.71; C3 1.40 0.26 2.10; H4 1.61 1.33 2.20; C5 2.44 -0.53 2.88; H6 3.28 0.17 3.04; H7 2.06 -0.80 3.88; C8 3.03 -1.79 2.24; H9 4.00 -2.04 2.72; C10 2.15 -2.99 2.15; H11 2.78 -3.90 2.26; C12 0.92 -3.21 3.02; H13 0.45 -4.14 2.65; H14 1.30 -3.46 4.03; C15 -0.20 -2.17 3.23; H16 -1.07 -2.73 3.59; H17 0.08 -1.49 4.06; C18 -0.72 -1.25 2.12; H19 -1.78 -1.03 2.32; O20 -0.29 2.67 1.50; Pt(s) 1.40 -0.21 0.03; Pt(s) -1.29 0.69 -0.08; Pt(s) 3.85 -1.44 0.27; Pt(s) 1.70 -3.14 0.10; Pt(s) -0.90 -2.06 0.15; Pt(s) -1.55 3.58 0.10; Pt(s) 1.13 2.62 -0.01"}}, "run_times": ["a search for a fragment's poses with the learned potential PET-MAD (95 atoms): 600 s on 16 vCPUs (AMD EPYC).", "a search for a step's saddles with the learned potential PET-MAD (96 atoms): 1,646 s on 16 vCPUs (Intel Xeon).", "rev-vdW-DF2 search for a saddle and its ends in our DFT code, with the learned potential PET-MAD choosing the steps, 2 runs (96 atoms): 692 to 1,602 s each on 16 vCPUs (AMD EPYC).", "rev-vdW-DF2 relaxation of a slab in our DFT code (76 atoms): 85 s on 16 vCPUs (Intel Xeon).", "rev-vdW-DF2 single point on a slab in our DFT code, with a search for lower electronic states, 3 runs (76 to 96 atoms): 26 to 655 s each on 16 vCPUs (AMD EPYC, Intel Xeon).", "r²SCAN+rVV10 single point on a slab in our DFT code, with a search for lower electronic states, 2 runs (76 to 96 atoms): 201 to 549 s each on 16 vCPUs (AMD EPYC, Intel Xeon).", "optB88-vdW single point on a slab in our DFT code, with a search for lower electronic states, 2 runs (76 to 96 atoms): 95 to 106 s each on 16 vCPUs (AMD EPYC).", "RPBE single point on a slab in our DFT code, with a search for lower electronic states, 2 runs (76 to 96 atoms): 88 s each on 16 vCPUs (AMD EPYC, Intel Xeon).", "searches for saddles and their ends with a learned potential, and not DFT (96 atoms): 14 s on one shared H100.", "rev-vdW-DF2 force constants of an adsorbate by finite differences in our DFT code, 4 runs (96 atoms): 724 to 903 s each on 16 vCPUs (AMD EPYC)."]}